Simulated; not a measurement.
{"formula": "CdInAsS", "space_group": "R3m", "property": "surface energy and band edges", "of": {"face": "(1 1 -2 0)", "termination": "CdInAsS, with CdInAsS at 2.12 Å beneath it as cut"}, "method": {"name": "r²SCAN+rVV10 on a slab, with HSE06 for the band edges that are marked so", "program": "dft", "known_error": "In our tests on ten faces, ionisation energies were on average 0.4 eV off in HSE06 and 0.8 in r²SCAN, and up to 1.1 and 1.7 too low (MgO), and seven faces' affinities 0.3 and 0.4 eV off on average, and up to 0.9 and 1.2; the surface energy is untested."}, "notes": ["The cut breaks 4.0 Cd–S (2.59 Å) and 4.0 In–As (2.59 Å) bonds per nm², for the two new faces together.", "The slab is bare and stoichiometric. A learned potential (PET-OMat) chose its cut and starting positions, from which r²SCAN+rVV10 relaxed it, with its middle held. A reconstruction may have been missed."], "caution": "The crystal's structure or ground state is in some doubt; see the notes after the results.", "structure": {"cell": {"a": 4.232, "c": 20.628}, "sites": [["Cd", "3a", 0, 0, 0], ["In", "3a", 0, 0, 0.4981], ["As", "3a", 0, 0, 0.8733], ["S", "3a", 0, 0, 0.3753]], "relaxed_in": "r²SCAN+rVV10", "starting_structure": "a calculated one, made by putting other elements into a structure from the Materials Project or the Crystallography Open Database and relaxing it with the learned potential PET-OMat", "slab": {"atoms": 40, "thickness_A": 21.2, "surface_cell": {"a": 7.3, "b": 7.33, "gamma": 109.6}}}, "values": {"surface_energy_J_per_m2": 0.6, "ionisation_energy_eV": 5.29, "electron_affinity_eV": 4.76, "ionisation_energy_hse06_eV": 5.46, "electron_affinity_hse06_eV": 4.55, "gap_at_face_eV": 0.53, "tensile_surface_stress_averaged_over_directions_N_per_m": 0.3, "outer_atoms_move_out_from_slab_middle_A": {"Cd": -0.54, "In": -0.46, "As": 0.4, "S": -0.05}}, "ground_state": {"method": "r²SCAN+rVV10", "program": "dft", "energy_above_hull_meV_per_atom": 20, "magnetic_order": "none"}, "notes_on_the_results": {"notes": ["The remaining notes are on the crystal's structure and ground state.", "At its size, the gap in r²SCAN+rVV10 is typically 20 to 40% too narrow, by our tests, and can be under half the real one."]}, "run_times": {"this_property": ["The learned potential PET-OMat, first guess at the structure, which DFT may not use (4 atoms): 9 s on 4 vCPUs (AMD EPYC).", "The learned potential PET-OMat, screening and relaxations of candidate slabs, 3 runs (at most 128 atoms): from 33 s (1 face) to 2.9 min (12 faces) on 16 vCPUs, summing to 4.0 min.", "r²SCAN+rVV10 relaxation in a fixed cell, 7 runs (cell with vacuum): from 27 s (16 atoms, 36 k-points, 6 steps) to 93 s (40 atoms, 16 k-points, 5 steps) on 16 vCPUs (AMD EPYC), summing to 7.4 min.", "r²SCAN+rVV10 single point, 14 runs: from 18 s (16 atoms, 28 k-points, cell with vacuum) to 4.2 min (48 atoms, 56 k-points, cell with vacuum) on 16 vCPUs, summing to 17 min.", "r²SCAN+rVV10 single point, 6 runs: from 13 s (4 atoms, 256 k-points) to 1.8 min (4 atoms, 1,872 k-points) on 4 vCPUs (AMD EPYC), summing to 4.0 min.", "r²SCAN+rVV10 single point with band energies, 2 runs (40 atoms, cell with vacuum): 1.8 min (21 k-points, bands at 21 k-points) and 2.5 min (16 k-points, bands at 20 k-points) on 16 vCPUs.", "r²SCAN+rVV10 single point with band energies (4 atoms, 196 k-points, bands at 1 k-point): 9 s on 4 vCPUs (AMD EPYC).", "HSE06 single point with band energies (4 atoms, 196 k-points, bands at 1 k-point): 47 s on 16 vCPUs (Intel Xeon).", "HSE06 single point, 3 runs (cell with vacuum): from 6.8 min (16 atoms, 15 k-points) to 16 min (28 atoms, 8 k-points) on 16 vCPUs (AMD EPYC), summing to 36 min.", "Together these used 19 vCPU-hours.", "These runs were for 4 cuts of its faces together."]}}